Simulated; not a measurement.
{"formula": "V2SiO4", "space_group": "Fd-3m", "property": "surface energy and band edges", "of": {"face": "(1 1 0)", "termination": "half a plane of V, with O at 0.11 Å beneath it as cut"}, "method": {"name": "r²SCAN+U (U = 1 eV on V) on a slab, with HSE06 for the band edges that are marked so", "program": "dft", "known_error": "Magnets with a gap are untested, and on ten faces of other crystals ionisation energies were on average 0.8 eV too low in r²SCAN and 0.4 eV off in HSE06, and up to 1.7 and 1.1 too low. No slab in those tests had a U."}, "notes": ["The slab was started in the crystal's magnetic order, and no other was tried at the face.", "The band edges are the crystal's own, and leave out the face's states in the gap.", "The moments are sizes, for each element's outermost atoms, however deep those lie. Each is within a sphere whose radius is about 0.4 of its atom's shortest bond, so a change in that bond at the face changes the value by that alone.", "The cut leaves half of one plane on each side, and a face that ends in a whole plane can have very different values.", "The cut breaks 29.1 V–O (2.12 to 2.16 Å) bonds per nm², for the two new faces together.", "With a U, the d or f electrons at a face may have several states, and no other was sought.", "The slab is bare and stoichiometric. A learned potential (PET-OMat) chose its cut and starting positions, from which r²SCAN+U relaxed it, with its middle held. A reconstruction may have been missed.", "The remaining notes are on the crystal's structure and ground state.", "In our tests on oxides, the gap in r²SCAN with a U missed measured ones by 0.5 eV on average, and was about as often too wide as too narrow.", "r²SCAN+U can choose the wrong magnetic order, or give one to a crystal that really has none."], "caution": "Some of these results are doubtful; see the notes after them.", "structure": {"origin_choice": 2, "cell": {"a": 8.24}, "sites": [["V", "16c", 0, 0, 0], ["Si", "8b", 0.375, 0.375, 0.375], ["O", "32e", 0.2596, 0.2596, 0.2596]], "relaxed_in": "r²SCAN+U (U = 1 eV on V)", "starting_structure": "a calculated one from the Materials Project", "slab": {"atoms": 84, "thickness_A": 17.5, "surface_cell": {"a": 5.82, "b": 8.25, "gamma": 90.0}}}, "values": {"surface_energy_J_per_m2": 2.2, "ionisation_energy_eV": 4.51, "electron_affinity_eV": 2.1, "ionisation_energy_hse06_eV": 4.79, "electron_affinity_hse06_eV": 1.71, "gap_at_face_eV": 0.73, "empty_surface_states_below_conduction_bottom_eV": 1.68, "tensile_surface_stress_averaged_over_directions_N_per_m": -0.1, "outer_atoms_move_out_from_slab_middle_A": {"V": -0.12}, "moment_within_spheres_of_topmost_atoms_μB": {"V": 1.61}, "their_moment_within_spheres_in_the_crystal_μB": {"V": 2.14}}, "ground_state": {"method": "r²SCAN+U", "program": "dft", "energy_above_hull_meV_per_atom": 0, "magnetic_order": "antiferromagnetic"}, "notes_on_the_results": {"notes": ["Another cut of this face, which the learned potential puts about as low or lower, wasn't calculated to the end or failed a check.", "The remaining notes are on the crystal's structure and ground state.", "The crystal's relaxation began in space group Imma with 14 atoms in the primitive cell, and ended within 0.03 Å of the higher symmetry of space group Fd-3m.", "In its magnetic order, a distortion shifts atoms by up to 0.04 Å, which is averaged out in the structure that is given."]}, "run_times": {"this_property": ["The learned potential PET-OMat, first guess at the structure, which DFT may not use (28 atoms): 10 s on 4 vCPUs (AMD EPYC).", "The learned potential PET-OMat, screening and relaxations of candidate slabs, 4 runs: from 3.4 min (at most 96 atoms, 1 face) to 8.8 min (at most 200 atoms, 4 faces) on 16 vCPUs (AMD EPYC), summing to 23 min.", "r²SCAN+U single point, 22 runs (spin-polarised): from 12 s (28 atoms, 5×5×5 k-mesh) to 25 min (84 atoms, 100 k-points, cell with vacuum) on 16 vCPUs, summing to 85 min.", "r²SCAN+U single point (28 atoms, 48 k-points, spin-polarised): 39 s on 4 vCPUs (Intel Xeon).", "r²SCAN+U relaxation in a fixed cell, 8 runs (spin-polarised, cell with vacuum): from 44 s (56 atoms, 6 k-points, 7 steps) to 9.3 min (140 atoms, 12 k-points, 4 steps) on 16 vCPUs, summing to 31 min.", "r²SCAN+U single point with band energies, 4 runs (spin-polarised, cell with vacuum): from 5.8 min (84 atoms, 20 k-points, bands at 29 k-points) to 14 min (140 atoms, 15 k-points, bands at 22 k-points) on 16 vCPUs (Intel Xeon), summing to 38 min.", "r²SCAN+U single point with band energies (28 atoms, 24 k-points, bands at 1 k-point, spin-polarised): 22 s on 4 vCPUs (Intel Xeon).", "HSE06 single point with band energies (28 atoms, 24 k-points, bands at 1 k-point, spin-polarised): 40 s on 16 vCPUs (Intel Xeon).", "HSE06 single point, 4 runs (spin-polarised, cell with vacuum): from 3.0 min (56 atoms, 9 k-points) to 12 min (84 atoms, 6 k-points) on 16 vCPUs, summing to 25 min.", "Together these used 54 vCPU-hours.", "These runs were for 4 cuts of its faces together."]}}